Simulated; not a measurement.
{"material": "Ti₃Pd₅ on AlP(110)", "family": "metallic compounds on III–V and II–VI semiconductors", "design": {"semiconductor": "AlP", "face": "(110)", "contact": "Ti3Pd5"}, "name": "Ti₃Pd₅ on AlP(110)", "semiconductor": "AlP", "semiconductor_face": "(110)", "contact": "Ti3Pd5", "contact_structure": "relaxed from COD 1522190", "contact_space_group": "P4/mmm", "spin": "none, so any magnetic order is left out", "terminating_element": null, "segregated_element": null, "method": "Periodic cells of alternating semiconductor and contact, each with two interfaces and its own orientation of the contact, which takes the strain. The learned potential PET-MAD chose each cell's endings and arrangement. Our DFT code then relaxed all but the semiconductor's middle in r²SCAN (PAW, 480 eV). A barrier joins r²SCAN's Fermi level to the bulk's HSE06 band edges through the electrostatic potential in that middle, with spin–orbit coupling in the valence edge. It and the interface energy are means of the cell's two interfaces. The interface energy is against the bulk semiconductor and the strained contact, whose strain energy is the learned potential's, at the chemical potentials given, which are in the middle of any range that is left free, and against the pure element for any added atoms. That with no reservoir has each cell at the potentials that favour it least, of those that the two crystals allow. A relaxation has settled once its forces are under 0.12 eV/Å and the next step promises under 0.03 eV, or once they are under 0.35 eV/Å and two steps have gained under 0.03 eV.", "check_against_measurements": {"summary": "This method failed its comparison with measurements on such contacts. Against 47 published barriers of cleanly laid contacts on III–V crystals, nearly all pure metals and two on an antimony-covered face, it was 0.30 eV off (root mean square), and 0.19 eV too low on average. The difference between two contacts on one crystal was 0.22 eV off, which is worse than the 0.17 eV of predicting none, though the difference between two semiconductors under one metal did beat that. These compounds, the ordered alloys and interface energies are unchecked. So these values are this method's, and aren't known to be a real contact's.", "properties": {}}, "notes": ["every interface is clean and at 0 K; the search lets the outer 3 to 4 Å of each crystal mix, which for a reactive metal can take up most or all of the contact, as that may be only 11 Å thick", "the search is short and can miss the lowest arrangement, and the barriers have no image lowering or band bending", "the k-mesh is shifted to leave out the zone's centre, so states at a band's very edge aren't sampled; a negative barrier means that the Fermi level lies in the band, and its size is rough", "VASP supplied the band edges' small steps from the k-mesh to the true extrema, and the spin–orbit shift"], "electron_barrier_eV": 0.73, "hole_barrier_eV": 1.53, "hse06_band_gap_eV": 2.26, "interface_energy_J_per_m2": 0.47, "interface_energy_with_no_reservoir_J_per_m2": 0.86, "values_are": "means over the cells", "cells_without_a_result": 0, "barrier_standard_error_eV": 0.1, "barrier_standard_error_is": "from the 0.14 eV by which such a contact's cells usually scatter", "chemical_potentials_against_the_elements_eV": {"Al": -0.75, "P": -0.75, "Ti": -0.86, "Pd": -0.51}, "cells": [{"contact_face": "(001)", "contact_strains_percent": [2.3, -3.5], "area_angstrom2": 63.5, "formula": "Al42P42Pd36Ti18", "electron_barrier_eV": 0.71, "hole_barrier_eV": 1.55, "interface_energy_J_per_m2": 0.47, "k_mesh": [4, 4, 1], "largest_force_eV_per_angstrom": 0.056, "relaxation_settled": true, "thickest_mixed_layer_angstrom": 0.0, "contact_atoms": 54, "contact_atoms_over_3.6_angstrom_from_the_semiconductors": 30, "structure_from_the_learned_potential": {"lattice_angstrom": [[3.869, 5.472, 0.0], [-7.738, 5.472, 0.0], [-1.952, 2.715, 39.675]], "species": ["Pd", "Pd", "Pd", "Pd", "Pd", "Pd", "Ti", "Ti", "Ti", "Ti", "Ti", "Ti", "Pd", "Pd", "Pd", "Pd", "Pd", "Pd", "P", "P", "P", "Al", "Al", "Al", "Al", "Al", "Al", "P", "P", "P", "P", "P", "P", "Al", "Al", "Al", "Al", "Al", "Al", "P", "P", "P", "Al", "P", "Al", "P", "Al", "P", "Al", "P", "Al", "P", "Al", "P", "Al", "P", "Al", "P", "Al", "P", "Al", "P", "Al", "P", "Al", "P", "Al", "P", "Al", "P", "Al", "P", "Al", "P", "Al", "P", "Al", "P", "Al", "P", "Al", "P", "Al", "P", "P", "P", "P", "Al", "Al", "Al", "Al", "P", "P", "P", "Al", "Al", "Al", "Al", "P", "P", "Al", "P", "Pd", "Pd", "Pd", "Pd", "Pd", "Pd", "Ti", "Ti", "Ti", "Ti", "Ti", "Ti", "Pd", "Pd", "Pd", "Pd", "Pd", "Pd", "Pd", "Pd", "Pd", "Pd", "Pd", "Pd", "Ti", "Ti", "Ti", "Ti", "Ti", "Ti", "Pd", "Pd", "Pd", "Pd", "Pd", "Pd"], "cartesian_positions_angstrom": [[-1.876, 4.618, -17.94], [0.162, 7.469, -17.923], [-2.615, 9.282, -17.764], [2.826, 5.559, -17.724], [0.837, 2.724, -17.706], [-4.494, 6.62, -17.707], [0.385, 5.12, -16.784], [-2.07, 6.911, -16.739], [-4.161, 4.281, -16.715], [-1.476, 2.378, -16.608], [-4.77, 8.837, -16.205], [-6.604, 6.019, -16.044], [-1.983, 4.529, -15.119], [0.165, 7.616, -15.086], [-2.305, 8.929, -15.057], [2.174, 5.614, -15.006], [0.488, 3.24, -14.962], [-3.916, 6.563, -14.968], [-1.533, 2.25, -13.938], [-5.93, 7.061, -13.795], [-1.867, 6.887, -13.75], [-4.257, 4.446, -13.8], [0.05, 5.345, -13.64], [-3.602, 10.531, -13.618], [-5.837, 8.226, -11.681], [-1.833, 2.877, -11.631], [-1.95, 8.05, -11.606], [-3.843, 9.491, -11.538], [-3.915, 4.003, -11.537], [0.078, 4.261, -11.523], [-5.814, 6.85, -9.73], [1.991, 6.895, -9.731], [-1.959, 6.778, -9.635], [-3.86, 10.942, -9.659], [-3.912, 5.455, -9.661], [0.049, 5.548, -9.588], [-5.798, 8.202, -7.755], [-1.907, 2.765, -7.759], [-1.95, 8.196, -7.73], [-3.881, 4.084, -7.74], [-3.87, 9.578, -7.732], [0.031, 4.124, -7.711], [-3.872, 5.464, -5.804], [-1.937, 6.831, -5.8], [-7.74, 5.477, -5.797], [-5.801, 6.837, -5.817], [0.013, 5.487, -5.784], [-1.925, 1.387, -5.824], [-1.935, 8.208, -3.869], [-3.869, 4.104, -3.869], [1.935, 2.736, -3.869], [-3.869, 9.576, -3.869], [-1.935, 2.736, -3.869], [0.0, 4.104, -3.869], [-3.869, 5.472, -1.935], [-1.935, 6.84, -1.935], [-7.738, 5.472, -1.935], [-5.804, 6.84, -1.935], [0.0, 5.472, -1.935], [-1.935, 1.368, -1.935], [-1.935, 8.208, 0.0], [-3.869, 4.104, 0.0], [-5.804, 8.208, 0.0], [-3.869, 9.576, 0.0], [-1.935, 2.736, 0.0], [0.0, 4.104, 0.0], [-3.869, 5.472, 1.935], [-1.935, 6.84, 1.935], [-7.738, 5.472, 1.935], [-5.804, 6.84, 1.935], [0.0, 5.472, 1.935], [-1.935, 1.368, 1.935], [-1.935, 8.208, 3.869], [-3.869, 4.104, 3.869], [-5.804, 8.208, 3.869], [-3.869, 9.576, 3.869], [-1.935, 2.736, 3.869], [0.0, 4.104, 3.869], [-3.854, 5.481, 5.812], [-1.915, 6.84, 5.784], [-7.761, 5.459, 5.802], [-5.821, 6.815, 5.8], [-0.001, 5.454, 5.819], [-1.946, 1.362, 5.798], [-3.906, 9.501, 7.7], [-3.827, 4.144, 7.789], [-0.025, 4.097, 7.791], [-1.9, 8.268, 7.656], [-1.941, 2.718, 7.728], [-5.858, 8.177, 7.726], [-3.901, 10.768, 9.673], [-5.865, 6.72, 9.599], [-1.874, 6.979, 9.587], [1.941, 6.731, 9.601], [-3.785, 5.594, 9.691], [-0.053, 5.467, 9.744], [-1.687, 2.302, 11.68], [-1.898, 8.061, 11.706], [-3.82, 9.603, 11.82], [-0.15, 4.302, 11.86], [-6.204, 7.158, 11.863], [-3.489, 4.969, 12.0], [-1.464, 5.956, 13.03], [1.866, 3.807, 13.036], [-3.643, 2.861, 13.074], [-5.657, 4.861, 13.15], [-0.389, 0.705, 13.125], [-3.937, 7.249, 13.18], [-0.821, 3.265, 14.12], [1.017, 6.084, 14.273], [-3.43, 5.097, 14.672], [-6.116, 6.998, 14.779], [-4.022, 9.628, 14.803], [-1.572, 7.838, 14.849], [1.295, 3.868, 15.775], [-1.12, 5.441, 15.775], [-3.002, 2.806, 15.793], [-0.704, 1.05, 15.832], [-5.657, 4.714, 15.989], [-3.832, 7.332, 16.005], [-4.133, 9.7, 17.493], [-1.466, 7.808, 17.491], [1.004, 6.043, 17.504], [-6.152, 7.014, 17.5], [-3.358, 5.053, 17.506], [-0.846, 3.284, 17.514], [-3.796, 7.371, 18.868], [-1.189, 5.552, 18.868], [1.379, 3.777, 18.865], [-5.698, 4.674, 18.868], [-3.113, 2.821, 18.867], [-0.599, 1.001, 18.866], [-4.139, 9.7, 20.247], [-1.464, 7.804, 20.248], [1.008, 6.04, 20.237], [-6.151, 7.012, 20.238], [-3.359, 5.05, 20.238], [-0.846, 3.284, 20.222]]}, "structure_relaxed_in_r2scan": {"lattice_angstrom": [[3.869, 5.472, 0.0], [-7.738, 5.472, 0.0], [-1.952, 2.709, 39.693]], "species": ["Pd", "Pd", "Pd", "Pd", "Pd", "Pd", "Ti", "Ti", "Ti", "Ti", "Ti", "Ti", "Pd", "Pd", "Pd", "Pd", "Pd", "Pd", "P", "P", "P", "Al", "Al", "Al", "Al", "Al", "Al", "P", "P", "P", "P", "P", "P", "Al", "Al", "Al", "Al", "Al", "Al", "P", "P", "P", "Al", "P", "Al", "P", "Al", "P", "Al", "P", "Al", "P", "Al", "P", "Al", "P", "Al", "P", "Al", "P", "Al", "P", "Al", "P", "Al", "P", "Al", "P", "Al", "P", "Al", "P", "Al", "P", "Al", "P", "Al", "P", "Al", "P", "Al", "P", "Al", "P", "P", "P", "P", "Al", "Al", "Al", "Al", "P", "P", "P", "Al", "Al", "Al", "Al", "P", "P", "Al", "P", "Pd", "Pd", "Pd", "Pd", "Pd", "Pd", "Ti", "Ti", "Ti", "Ti", "Ti", "Ti", "Pd", "Pd", "Pd", "Pd", "Pd", "Pd", "Pd", "Pd", "Pd", "Pd", "Pd", "Pd", "Ti", "Ti", "Ti", "Ti", "Ti", "Ti", "Pd", "Pd", "Pd", "Pd", "Pd", "Pd"], "cartesian_positions_angstrom": [[-1.868, 4.625, -17.94], [0.158, 7.488, -17.936], [-2.574, 9.315, -17.762], [2.78, 5.564, -17.731], [0.834, 2.788, -17.742], [-4.51, 6.587, -17.715], [0.396, 5.152, -16.769], [-2.091, 6.922, -16.754], [-4.151, 4.285, -16.693], [-1.451, 2.396, -16.613], [-4.768, 8.854, -16.24], [-6.593, 6.051, -15.993], [-1.968, 4.554, -15.095], [0.154, 7.574, -15.122], [-2.275, 8.933, -15.054], [2.21, 5.656, -14.99], [0.535, 3.259, -14.997], [-3.931, 6.6, -14.971], [-1.569, 2.339, -13.975], [-5.962, 7.028, -13.781], [-1.859, 6.89, -13.755], [-4.224, 4.462, -13.811], [0.086, 5.326, -13.651], [-3.61, 10.475, -13.608], [-5.86, 8.198, -11.68], [-1.857, 2.884, -11.647], [-1.959, 8.033, -11.615], [-3.858, 9.459, -11.529], [-3.938, 3.991, -11.538], [0.066, 4.246, -11.528], [-5.823, 6.836, -9.72], [1.99, 6.892, -9.741], [-1.962, 6.766, -9.637], [-3.868, 10.928, -9.666], [-3.917, 5.444, -9.67], [0.051, 5.538, -9.598], [-5.802, 8.195, -7.759], [-1.908, 2.759, -7.772], [-1.953, 8.191, -7.74], [-3.881, 4.078, -7.743], [-3.874, 9.572, -7.732], [0.03, 4.12, -7.715], [-3.873, 5.458, -5.811], [-1.94, 6.832, -5.8], [-7.742, 5.474, -5.802], [-5.801, 6.836, -5.814], [0.01, 5.484, -5.79], [-1.928, 1.386, -5.824], [-1.935, 8.208, -3.869], [-3.869, 4.104, -3.869], [1.935, 2.736, -3.869], [-3.869, 9.576, -3.869], [-1.935, 2.736, -3.869], [0.0, 4.104, -3.869], [-3.869, 5.472, -1.935], [-1.935, 6.84, -1.935], [-7.738, 5.472, -1.935], [-5.804, 6.84, -1.935], [0.0, 5.472, -1.935], [-1.935, 1.368, -1.935], [-1.935, 8.208, 0.0], [-3.869, 4.104, 0.0], [-5.804, 8.208, 0.0], [-3.869, 9.576, 0.0], [-1.935, 2.736, 0.0], [0.0, 4.104, 0.0], [-3.869, 5.472, 1.935], [-1.935, 6.84, 1.935], [-7.738, 5.472, 1.935], [-5.804, 6.84, 1.935], [0.0, 5.472, 1.935], [-1.935, 1.368, 1.935], [-1.935, 8.208, 3.869], [-3.869, 4.104, 3.869], [-5.804, 8.208, 3.869], [-3.869, 9.576, 3.869], [-1.935, 2.736, 3.869], [0.0, 4.104, 3.869], [-3.856, 5.477, 5.823], [-1.917, 6.841, 5.784], [-7.76, 5.458, 5.809], [-5.819, 6.815, 5.799], [-0.005, 5.452, 5.823], [-1.948, 1.36, 5.798], [-3.908, 9.496, 7.7], [-3.83, 4.144, 7.799], [-0.028, 4.089, 7.781], [-1.899, 8.262, 7.665], [-1.946, 2.713, 7.733], [-5.86, 8.169, 7.734], [-3.907, 10.758, 9.68], [-5.885, 6.714, 9.601], [-1.883, 6.967, 9.593], [1.931, 6.71, 9.592], [-3.806, 5.604, 9.708], [-0.069, 5.448, 9.743], [-1.69, 2.251, 11.672], [-1.865, 8.046, 11.715], [-3.81, 9.608, 11.816], [-0.174, 4.275, 11.844], [-6.175, 7.178, 11.875], [-3.52, 5.053, 12.035], [-1.419, 5.975, 13.058], [1.856, 3.845, 13.034], [-3.61, 2.9, 13.054], [-5.666, 4.819, 13.184], [-0.358, 0.705, 13.116], [-3.919, 7.271, 13.158], [-0.806, 3.295, 14.056], [1.02, 6.098, 14.301], [-3.402, 5.111, 14.675], [-6.103, 7.0, 14.754], [-4.042, 9.637, 14.816], [-1.556, 7.866, 14.83], [1.276, 3.828, 15.777], [-1.117, 5.502, 15.803], [-3.042, 2.807, 15.794], [-0.656, 1.085, 15.824], [-5.663, 4.73, 15.998], [-3.82, 7.339, 16.002], [-4.141, 9.706, 17.489], [-1.48, 7.829, 17.492], [1.046, 6.04, 17.498], [-6.132, 7.028, 17.499], [-3.361, 5.056, 17.504], [-0.871, 3.301, 17.506], [-3.795, 7.376, 18.877], [-1.177, 5.571, 18.877], [1.369, 3.788, 18.876], [-5.698, 4.689, 18.877], [-3.123, 2.822, 18.877], [-0.585, 1.018, 18.877], [-4.141, 9.703, 20.265], [-1.481, 7.828, 20.262], [1.046, 6.038, 20.256], [-6.132, 7.025, 20.255], [-3.362, 5.053, 20.25], [-0.872, 3.298, 20.247]]}}, {"contact_face": "(001)", "contact_strains_percent": [4.6, -5.7], "area_angstrom2": 84.7, "formula": "Al56P56Pd48Ti24", "electron_barrier_eV": 0.75, "hole_barrier_eV": 1.51, "interface_energy_J_per_m2": 0.48, "k_mesh": [4, 2, 1], "largest_force_eV_per_angstrom": 0.112, "relaxation_settled": true, "thickest_mixed_layer_angstrom": 0.0, "contact_atoms": 72, "contact_atoms_over_3.6_angstrom_from_the_semiconductors": 40, "structure_from_the_learned_potential": {"lattice_angstrom": [[3.869, 5.472, 0.0], [-11.608, 5.472, 0.0], [-0.997, 4.109, 39.772]], "species": ["Pd", "Pd", "Pd", "Pd", "Pd", "Pd", "Pd", "Pd", "Ti", "Ti", "Ti", "Ti", "Ti", "Ti", "Ti", "Ti", "Pd", "Pd", "Pd", "Pd", "Pd", "Pd", "Pd", "Pd", "P", "P", "P", "Al", "P", "Al", "Al", "Al", "Al", "Al", "Al", "Al", "P", "P", "P", "P", "P", "P", "P", "P", "Al", "Al", "Al", "Al", "Al", "Al", "Al", "Al", "P", "P", "P", "P", "Al", "P", "Al", "P", "Al", "P", "Al", "P", "Al", "P", "Al", "P", "Al", "P", "Al", "P", "Al", "P", "Al", "P", "Al", "P", "Al", "P", "Al", "P", "Al", "P", "Al", "P", "Al", "P", "Al", "P", "Al", "P", "Al", "P", "Al", "P", "Al", "P", "Al", "P", "Al", "P", "Al", "P", "Al", "P", "Al", "P", "Al", "P", "Al", "P", "P", "P", "Al", "P", "P", "Al", "Al", "Al", "Al", "P", "P", "P", "Al", "P", "Al", "Al", "Al", "P", "Al", "Al", "P", "P", "Al", "P", "Pd", "Pd", "Pd", "Pd", "Pd", "Pd", "Pd", "Pd", "Ti", "Ti", "Ti", "Ti", "Ti", "Ti", "Ti", "Ti", "Pd", "Pd", "Pd", "Pd", "Pd", "Pd", "Pd", "Pd", "Pd", "Pd", "Pd", "Pd", "Pd", "Pd", "Pd", "Pd", "Ti", "Ti", "Ti", "Ti", "Ti", "Ti", "Ti", "Ti", "Pd", "Pd", "Pd", "Pd", "Pd", "Pd", "Pd", "Pd"], "cartesian_positions_angstrom": [[-5.992, 9.598, -17.975], [-5.465, 4.84, -17.938], [-7.909, 7.284, -17.954], [-3.515, 7.844, -17.92], [1.168, 3.581, -17.792], [-2.998, 2.85, -17.713], [-0.926, 5.652, -17.667], [-0.772, 1.109, -17.656], [-3.327, 5.356, -16.799], [-7.709, 4.72, -16.779], [-9.98, 6.605, -16.721], [-8.223, 9.586, -16.705], [-5.68, 7.33, -16.662], [-5.229, 2.595, -16.567], [-0.902, 3.384, -16.166], [1.098, 6.045, -15.996], [-6.025, 9.572, -15.186], [-5.72, 4.922, -15.11], [1.475, 3.265, -15.032], [-7.717, 7.227, -15.075], [-3.62, 8.118, -15.046], [-1.664, 5.828, -14.969], [-3.283, 3.419, -14.94], [-0.118, 0.895, -14.923], [-1.466, 7.949, -13.951], [-5.58, 7.173, -13.853], [-2.109, 1.596, -13.801], [-8.22, 9.7, -13.805], [-9.737, 6.735, -13.678], [-7.936, 4.999, -13.749], [0.242, 4.993, -13.639], [-3.709, 5.531, -13.591], [-1.983, 2.764, -11.684], [-5.764, 8.15, -11.636], [-5.677, 2.99, -11.625], [-9.725, 7.98, -11.586], [0.027, 4.0, -11.535], [-7.797, 9.371, -11.54], [-7.74, 4.137, -11.562], [-3.751, 4.345, -11.513], [-1.947, 1.367, -9.747], [-1.852, 6.952, -9.749], [-5.793, 6.841, -9.665], [-9.727, 6.726, -9.616], [-7.805, 10.875, -9.687], [0.001, 5.477, -9.673], [-7.734, 5.476, -9.624], [-3.79, 5.604, -9.572], [-1.926, 2.729, -7.767], [-9.706, 8.175, -7.73], [-1.882, 8.254, -7.75], [-5.809, 8.222, -7.737], [-0.004, 4.107, -7.743], [-7.775, 9.544, -7.738], [-3.82, 4.148, -7.716], [-7.722, 4.094, -7.719], [-7.734, 5.475, -5.794], [-5.8, 6.844, -5.809], [-3.85, 5.495, -5.78], [-1.915, 6.861, -5.824], [-0.015, -0.011, -5.806], [-9.684, 6.823, -5.797], [0.002, 5.473, -5.801], [-1.935, 1.37, -5.823], [-5.804, 8.208, -3.869], [-7.738, 4.104, -3.869], [-5.804, 2.736, -3.869], [-3.869, 4.104, -3.869], [1.935, 2.736, -3.869], [-7.738, 9.576, -3.869], [-1.935, 2.736, -3.869], [0.0, 4.104, -3.869], [-7.738, 5.472, -1.935], [-5.804, 6.84, -1.935], [-3.869, 5.472, -1.935], [-1.935, 6.84, -1.935], [0.0, 0.0, -1.935], [-9.673, 6.84, -1.935], [0.0, 5.472, -1.935], [-1.935, 1.368, -1.935], [-5.804, 8.208, 0.0], [-7.738, 4.104, 0.0], [-5.804, 2.736, 0.0], [-3.869, 4.104, 0.0], [1.935, 2.736, 0.0], [-7.738, 9.576, 0.0], [-1.935, 2.736, 0.0], [0.0, 4.104, 0.0], [-7.738, 5.472, 1.935], [-5.804, 6.84, 1.935], [-3.869, 5.472, 1.935], [-1.935, 6.84, 1.935], [0.0, 0.0, 1.935], [-9.673, 6.84, 1.935], [0.0, 5.472, 1.935], [-1.935, 1.368, 1.935], [-5.804, 8.208, 3.869], [-7.738, 4.104, 3.869], [-5.804, 2.736, 3.869], [-3.869, 4.104, 3.869], [1.935, 2.736, 3.869], [-7.738, 9.576, 3.869], [-1.935, 2.736, 3.869], [0.0, 4.104, 3.869], [-7.775, 5.446, 5.804], [-5.844, 6.81, 5.8], [-3.885, 5.476, 5.801], [-1.926, 6.815, 5.787], [0.004, -0.024, 5.827], [-9.689, 6.838, 5.808], [0.036, 5.49, 5.805], [-1.898, 1.382, 5.79], [-7.799, 3.982, 7.679], [-3.872, 4.087, 7.727], [-1.875, 2.844, 7.64], [-7.763, 9.558, 7.81], [0.061, 4.195, 7.808], [-1.944, 8.195, 7.693], [-9.689, 8.2, 7.74], [-5.876, 8.131, 7.752], [-7.803, 5.236, 9.646], [-5.872, 6.62, 9.6], [-1.838, 1.585, 9.579], [-9.666, 6.717, 9.595], [-3.845, 5.39, 9.701], [-1.954, 6.854, 9.631], [0.106, 5.701, 9.689], [-7.806, 10.95, 9.75], [-1.797, 2.77, 11.656], [-7.82, 3.993, 11.735], [-9.443, 7.712, 11.695], [-2.156, 7.716, 11.82], [-7.934, 9.783, 11.873], [-3.663, 4.411, 11.922], [-6.288, 6.927, 11.868], [0.443, 5.168, 12.008], [-5.935, 9.076, 12.982], [2.487, 6.125, 13.003], [-1.703, 5.364, 13.106], [0.251, 3.049, 13.035], [-5.8, 4.472, 13.132], [-8.216, 5.984, 13.096], [-3.803, 2.167, 13.193], [-4.106, 6.811, 13.269], [-8.604, 8.748, 14.074], [-10.605, 6.084, 14.208], [0.555, 5.281, 14.627], [-3.761, 4.57, 14.732], [-6.303, 6.828, 14.768], [-4.202, 9.329, 14.793], [-1.925, 7.448, 14.848], [-1.439, 2.609, 14.857], [-6.604, 9.289, 15.709], [0.96, 2.852, 15.736], [2.783, 5.604, 15.781], [-8.544, 6.33, 15.84], [-1.605, 5.114, 15.987], [-5.986, 4.528, 16.006], [-3.547, 2.006, 16.032], [-4.072, 6.832, 16.07], [0.648, 5.102, 17.55], [-1.922, 7.581, 17.552], [-4.389, 9.399, 17.505], [-10.636, 6.015, 17.568], [-1.298, 2.631, 17.525], [-3.74, 4.39, 17.536], [-6.357, 6.927, 17.517], [-8.627, 8.775, 17.551], [-3.573, 2.182, 18.957], [-5.976, 4.362, 18.862], [-8.413, 6.367, 18.916], [0.783, 2.869, 18.967], [-1.636, 5.079, 18.842], [-4.072, 7.019, 18.891], [-6.473, 9.09, 18.961], [2.694, 5.732, 18.939], [0.443, 5.248, 20.338], [-1.95, 7.482, 20.281], [-4.182, 9.434, 20.307], [-10.526, 5.842, 20.295], [-1.514, 2.876, 20.306], [-3.79, 4.66, 20.271], [-6.15, 6.576, 20.289], [-8.699, 8.937, 20.287]]}, "structure_relaxed_in_r2scan": {"lattice_angstrom": [[3.869, 5.472, 0.0], [-11.608, 5.472, 0.0], [-1.006, 4.102, 39.748]], "species": ["Pd", "Pd", "Pd", "Pd", "Pd", "Pd", "Pd", "Pd", "Ti", "Ti", "Ti", "Ti", "Ti", "Ti", "Ti", "Ti", "Pd", "Pd", "Pd", "Pd", "Pd", "Pd", "Pd", "Pd", "P", "P", "P", "Al", "P", "Al", "Al", "Al", "Al", "Al", "Al", "Al", "P", "P", "P", "P", "P", "P", "P", "P", "Al", "Al", "Al", "Al", "Al", "Al", "Al", "Al", "P", "P", "P", "P", "Al", "P", "Al", "P", "Al", "P", "Al", "P", "Al", "P", "Al", "P", "Al", "P", "Al", "P", "Al", "P", "Al", "P", "Al", "P", "Al", "P", "Al", "P", "Al", "P", "Al", "P", "Al", "P", "Al", "P", "Al", "P", "Al", "P", "Al", "P", "Al", "P", "Al", "P", "Al", "P", "Al", "P", "Al", "P", "Al", "P", "Al", "P", "Al", "P", "P", "P", "Al", "P", "P", "Al", "Al", "Al", "Al", "P", "P", "P", "Al", "P", "Al", "Al", "Al", "P", "Al", "Al", "P", "P", "Al", "P", "Pd", "Pd", "Pd", "Pd", "Pd", "Pd", "Pd", "Pd", "Ti", "Ti", "Ti", "Ti", "Ti", "Ti", "Ti", "Ti", "Pd", "Pd", "Pd", "Pd", "Pd", "Pd", "Pd", "Pd", "Pd", "Pd", "Pd", "Pd", "Pd", "Pd", "Pd", "Pd", "Ti", "Ti", "Ti", "Ti", "Ti", "Ti", "Ti", "Ti", "Pd", "Pd", "Pd", "Pd", "Pd", "Pd", "Pd", "Pd"], "cartesian_positions_angstrom": [[-5.987, 9.596, -17.982], [-5.443, 4.85, -17.915], [-7.927, 7.304, -17.963], [-3.501, 7.854, -17.916], [1.197, 3.58, -17.795], [-2.972, 2.92, -17.726], [-0.933, 5.644, -17.653], [-0.773, 1.083, -17.654], [-3.308, 5.392, -16.746], [-7.699, 4.707, -16.766], [-9.984, 6.58, -16.727], [-8.211, 9.583, -16.696], [-5.703, 7.315, -16.688], [-5.185, 2.592, -16.578], [-0.873, 3.396, -16.204], [1.136, 6.078, -15.964], [-6.011, 9.516, -15.165], [-5.729, 4.861, -15.055], [1.503, 3.281, -15.043], [-7.737, 7.198, -15.096], [-3.631, 8.01, -15.078], [-1.603, 5.855, -14.937], [-3.194, 3.431, -14.955], [-0.113, 0.945, -14.924], [-1.479, 8.059, -14.002], [-5.591, 7.151, -13.857], [-2.132, 1.533, -13.759], [-8.2, 9.75, -13.817], [-9.73, 6.784, -13.653], [-7.966, 4.998, -13.79], [0.262, 4.933, -13.627], [-3.686, 5.517, -13.612], [-2.014, 2.741, -11.685], [-5.79, 8.145, -11.651], [-5.707, 3.007, -11.654], [-9.742, 8.0, -11.576], [-0.008, 3.986, -11.524], [-7.813, 9.372, -11.542], [-7.778, 4.137, -11.587], [-3.769, 4.335, -11.522], [-1.958, 1.359, -9.735], [-1.867, 6.959, -9.766], [-5.804, 6.836, -9.675], [-9.735, 6.734, -9.612], [-7.807, 10.875, -9.697], [-0.017, 5.478, -9.68], [-7.749, 5.472, -9.646], [-3.799, 5.598, -9.584], [-1.934, 2.723, -7.772], [-9.712, 8.178, -7.733], [-1.891, 8.252, -7.77], [-5.816, 8.216, -7.75], [-0.015, 4.108, -7.745], [-7.778, 9.545, -7.74], [-3.826, 4.147, -7.72], [-7.73, 4.093, -7.73], [-7.739, 5.472, -5.804], [-5.805, 6.845, -5.809], [-3.854, 5.493, -5.787], [-1.92, 6.866, -5.827], [-0.017, -0.013, -5.812], [-9.688, 6.825, -5.794], [-0.005, 5.472, -5.806], [-1.939, 1.37, -5.818], [-5.804, 8.208, -3.869], [-7.738, 4.104, -3.869], [-5.804, 2.736, -3.869], [-3.869, 4.104, -3.869], [1.935, 2.736, -3.869], [-7.738, 9.576, -3.869], [-1.935, 2.736, -3.869], [0.0, 4.104, -3.869], [-7.738, 5.472, -1.935], [-5.804, 6.84, -1.935], [-3.869, 5.472, -1.935], [-1.935, 6.84, -1.935], [0.0, 0.0, -1.935], [-9.673, 6.84, -1.935], [0.0, 5.472, -1.935], [-1.935, 1.368, -1.935], [-5.804, 8.208, 0.0], [-7.738, 4.104, 0.0], [-5.804, 2.736, 0.0], [-3.869, 4.104, 0.0], [1.935, 2.736, 0.0], [-7.738, 9.576, 0.0], [-1.935, 2.736, 0.0], [0.0, 4.104, 0.0], [-7.738, 5.472, 1.935], [-5.804, 6.84, 1.935], [-3.869, 5.472, 1.935], [-1.935, 6.84, 1.935], [0.0, 0.0, 1.935], [-9.673, 6.84, 1.935], [0.0, 5.472, 1.935], [-1.935, 1.368, 1.935], [-5.804, 8.208, 3.869], [-7.738, 4.104, 3.869], [-5.804, 2.736, 3.869], [-3.869, 4.104, 3.869], [1.935, 2.736, 3.869], [-7.738, 9.576, 3.869], [-1.935, 2.736, 3.869], [0.0, 4.104, 3.869], [-7.776, 5.451, 5.807], [-5.843, 6.817, 5.801], [-3.889, 5.474, 5.812], [-1.932, 6.82, 5.792], [-0.001, -0.023, 5.832], [-9.693, 6.842, 5.808], [0.029, 5.491, 5.819], [-1.903, 1.387, 5.793], [-7.804, 3.993, 7.675], [-3.881, 4.088, 7.737], [-1.88, 2.843, 7.655], [-7.771, 9.559, 7.801], [0.05, 4.208, 7.826], [-1.954, 8.194, 7.712], [-9.701, 8.207, 7.744], [-5.878, 8.136, 7.764], [-7.816, 5.257, 9.64], [-5.885, 6.623, 9.604], [-1.852, 1.581, 9.594], [-9.691, 6.713, 9.584], [-3.867, 5.391, 9.717], [-1.987, 6.858, 9.654], [0.08, 5.722, 9.721], [-7.829, 10.938, 9.756], [-1.775, 2.762, 11.686], [-7.805, 4.037, 11.712], [-9.421, 7.66, 11.686], [-2.182, 7.712, 11.86], [-7.947, 9.739, 11.842], [-3.674, 4.398, 11.926], [-6.267, 6.97, 11.884], [0.429, 5.283, 12.07], [-5.925, 9.118, 12.979], [2.57, 6.142, 13.023], [-1.713, 5.253, 13.15], [0.311, 3.078, 13.013], [-5.812, 4.445, 13.157], [-8.189, 5.997, 13.104], [-3.81, 2.097, 13.14], [-4.087, 6.757, 13.249], [-8.575, 8.775, 14.03], [-10.581, 6.089, 14.244], [0.603, 5.272, 14.652], [-3.784, 4.553, 14.77], [-6.29, 6.814, 14.764], [-4.215, 9.311, 14.805], [-1.914, 7.44, 14.83], [-1.422, 2.653, 14.815], [-6.621, 9.242, 15.702], [0.947, 2.834, 15.731], [2.813, 5.692, 15.801], [-8.515, 6.342, 15.838], [-1.591, 5.147, 15.996], [-6.007, 4.533, 16.019], [-3.531, 2.02, 16.015], [-4.068, 6.838, 16.073], [0.671, 5.097, 17.531], [-1.916, 7.604, 17.517], [-4.397, 9.419, 17.503], [-10.592, 5.972, 17.584], [-1.303, 2.654, 17.502], [-3.736, 4.409, 17.51], [-6.354, 6.93, 17.51], [-8.635, 8.794, 17.555], [-3.57, 2.176, 18.91], [-5.972, 4.377, 18.856], [-8.406, 6.372, 18.93], [0.78, 2.859, 18.96], [-1.625, 5.097, 18.83], [-4.058, 7.022, 18.873], [-6.47, 9.08, 18.974], [2.705, 5.751, 18.937], [0.447, 5.253, 20.323], [-1.916, 7.468, 20.245], [-4.182, 9.435, 20.314], [-10.531, 5.835, 20.31], [-1.523, 2.893, 20.292], [-3.797, 4.656, 20.255], [-6.132, 6.584, 20.287], [-8.693, 8.944, 20.303]]}}], "notes_on_the_results": {"notes": ["the search could add or remove atoms at the chemical potentials given, as if from a reservoir, and the interface energy includes what that gained; had the two crystals been their only source, with pure elements left over, the same cells would give 0.86 J/m², or less if those elements reacted in turn"]}, "run_times": ["structure search with the learned potential PET-MAD, 2 runs (138 to 184 atoms): 943 to 1,713 s each on 16 vCPUs (AMD EPYC).", "r²SCAN relaxation in our DFT code, 2 runs (138 to 184 atoms): 112 to 171 s each on 16 vCPUs (AMD EPYC).", "r²SCAN single point in our DFT code (138 atoms): 674 s on 16 vCPUs (AMD EPYC).", "r²SCAN single point in our DFT code (184 atoms): 149 s on 16 vCPUs (AMD EPYC)."]}